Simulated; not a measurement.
{"formula": "Y2HfO5", "space_group": "Cmcm", "property": "surface energy and band edges", "of": {"face": "(0 0 1)", "termination": "Y, with O at 0.23 Å beneath it as cut"}, "method": {"name": "r²SCAN on a slab, with HSE06 for the band edges that are marked so", "program": "dft", "known_error": "In our tests on ten faces, ionisation energies were on average 0.4 eV off in HSE06 and 0.8 in r²SCAN, and up to 1.1 and 1.7 too low (MgO), and seven faces' affinities 0.3 and 0.4 eV off on average, and up to 0.9 and 1.2; the surface energy is untested."}, "notes": ["The band edges are the crystal's own, and leave out the face's states in the gap.", "The cut breaks 17.5 Y–O (2.25 to 2.38 Å) bonds per nm², for the two new faces together.", "The slab is bare and stoichiometric. A learned potential (PET-OMat) chose its cut and starting positions, from which r²SCAN relaxed it, with its middle held. A reconstruction may have been missed.", "The values leave out spin–orbit coupling.", "The remaining notes are on the crystal's structure and ground state.", "The gap in r²SCAN is typically 20 to 30% too narrow, by our tests."], "caution": "Some of these results are doubtful; see the notes after them.", "values": {"surface_energy_J_per_m2": 1.44, "ionisation_energy_eV": 4.51, "electron_affinity_eV": -0.23, "ionisation_energy_hse06_eV": 5.22, "electron_affinity_hse06_eV": -0.57, "gap_at_face_eV": 3.61, "empty_surface_states_below_conduction_bottom_eV": 1.14, "tensile_surface_stress_averaged_over_directions_N_per_m": 0.8, "outer_atoms_move_out_from_slab_middle_A": {"Y": -0.26}}, "structure": {"cell": {"a": 4.091, "b": 11.187, "c": 10.835}, "sites": [["Y", "8f", 0, 0.1395, 0.0662], ["Hf", "4c", 0, 0.8232, 0.25], ["O", "4c", 0, 0.2654, 0.25], ["O", "8f", 0, 0.0486, 0.6191], ["O", "8f", 0, 0.2909, 0.5875]], "relaxed_in": "r²SCAN", "starting_structure": "a calculated one from the Materials Project", "slab": {"atoms": 32, "thickness_A": 21.7, "surface_cell": {"a": 4.09, "b": 5.96, "gamma": 69.9}}}, "ground_state": {"method": "r²SCAN", "program": "dft", "energy_above_hull_meV_per_atom": 50, "magnetic_order": "none"}, "notes_on_the_results": {"notes": ["The lowest of the face's empty states lies only 0.90 eV under the vacuum level, and so may reach well outside the face.", "The remaining notes are on the crystal's structure and ground state.", "Another structure of this formula, one from the Materials Project in space group Pnma, lies 18 meV per atom below the crystal."]}, "run_times": {"this_property": ["The learned potential PET-OMat, first guess at the structure, which DFT may not use (16 atoms): 7 s on 4 vCPUs (AMD EPYC).", "The learned potential PET-OMat, screening and relaxations of candidate slabs, 3 runs (at most 128 atoms): from 38 s (1 face) to 8.7 min (15 faces) on 16 vCPUs, summing to 10 min.", "r²SCAN relaxation in a fixed cell (48 atoms, 6 k-points, cell with vacuum, 5 steps): 62 s on 4 vCPUs (Intel Xeon 6975P-C).", "r²SCAN single point, 3 runs: from 8 s (16 atoms, 48 k-points) to 1.7 min (48 atoms, 8 k-points, cell with vacuum) on 4 vCPUs, summing to 2.0 min.", "r²SCAN relaxation in a fixed cell, 5 runs (cell with vacuum): from 9 s (16 atoms, 16 k-points, 7 steps) to 70 s (128 atoms, 4 k-points, 5 steps) on 16 vCPUs (AMD EPYC), summing to 3.2 min.", "r²SCAN single point, 6 runs (cell with vacuum): from 14 s (48 atoms, 6 k-points) to 48 s (128 atoms, 4 k-points) on 16 vCPUs, summing to 2.7 min.", "r²SCAN single point, 3 runs (16 atoms): from 8 s (9 k-points, cell with vacuum) to 13 s (25 k-points, cell with vacuum) on 4 vCPUs (AMD EPYC), summing to 33 s.", "r²SCAN single point with band energies, 3 runs (cell with vacuum): from 25 s (32 atoms, 25 k-points, bands at 43 k-points) to 2.0 min (128 atoms, 4 k-points, bands at 12 k-points) on 16 vCPUs (AMD EPYC), summing to 3.6 min.", "r²SCAN single point with band energies, 2 runs (16 atoms, bands at 1 k-point): 8 s (24 k-points) and 9 s (30 k-points) on 4 vCPUs (AMD EPYC).", "HSE06 single point (16 atoms, 24 k-points): 8 s on 16 vCPUs (AMD EPYC).", "HSE06 single point, 3 runs (cell with vacuum): from 19 s (16 atoms, 9 k-points) to 3.1 min (80 atoms, 4 k-points) on 16 vCPUs (AMD EPYC), summing to 5.0 min.", "Together these used 6.9 vCPU-hours.", "These runs were for 3 cuts of its faces together."]}}